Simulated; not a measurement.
{"formula": "PbCdInBr5", "space_group": "C2/c", "property": "orbital make-up of the electronic states", "method": {"name": "r²SCAN+rVV10, with Löwdin's projections of the states", "program": "our DFT code", "known_error": "In our tests on 61 crystals, our DFT code and VASP agreed within 0.05 eV on a centre and 1 point on a share nine times in ten, but another choice of orbitals often changes a share by 10 to 60% of itself, and typically moves a centre by 0.1 eV, or by 0.3 for an early metal's d and 0.7 for a metal's p."}, "notes": ["Our DFT code projects the states on free atoms' orbitals, made orthogonal by Löwdin's method, and our own script averages over energy, so counts and shares are approximate.", "A shell's centre is the mean energy of the middle 80% of its filled states, over all its element's atoms, and its marks are the means around their 10% and 90% points. Its count includes its share of the bonds, so a formally empty shell has one too.", "In our tests against measurement (in arXiv:1505.05245 and arXiv:2007.11150), r²SCAN put the d states of Zn and Cd 1.6 to 3.2 eV too high.", "Energies are from the valence-band top, and states are counted down to −17 eV. A shell may have gaps between its marks, so its centre is a mean and needn't be a level. Weight in a distant band can pull a mark far out, and the centre too.", "The shares of the highest filled and the lowest empty state are means over any states that are degenerate with them. Those within 0.3 eV can differ, since a flatter band nearby can outweigh that state.", "The rest of the states lies in shells that aren't named, such as most elements' outer s, or in no orbital, as between the atoms. Most metals' empty p shells aren't projected on, so their neighbours' counts and shares take in part of that weight.", "These states are calculated without spin–orbit coupling, which would split Br 4p, In 5p and Pb 6p.", "The remaining notes are on the crystal's structure and ground state.", "Without spin–orbit coupling, the gap in r²SCAN+rVV10 of a halide of Tl or Pb is typically about 10% too narrow.", "With spin–orbit coupling a gap in r²SCAN+rVV10 is usually too narrow, so it needn't be nearer the real one than the gap without."], "structure": {"cell": {"a": 9.439, "b": 12.743, "c": 10.305, "beta": 112.45}, "sites": [["Pb", "4a", 0, 0, 0], ["Cd", "4e", 0, 0.3234, 0.25], ["In", "4e", 0, 0.6487, 0.25], ["Br", "4e", 0, 0.8896, 0.25], ["Br", "8f", 0.141, 0.2096, 0.1261], ["Br", "8f", 0.1781, 0.4312, 0.4674]], "relaxed_in": "r²SCAN+rVV10", "starting_structure": "a calculated one from the Alexandria database"}, "values": {"filled_shells": {"Pb 6s": {"electrons_per_atom": 2.0, "centre_eV": -6.59, "lower_mark_eV": -8.3, "upper_mark_eV": -0.7}, "Pb 6p": {"electrons_per_atom": 1.4, "centre_eV": null, "lower_mark_eV": null, "upper_mark_eV": -1.8}, "Cd 4d": {"electrons_per_atom": 10.0, "centre_eV": -7.8, "lower_mark_eV": -7.9, "upper_mark_eV": -7.5}, "In 5s": {"electrons_per_atom": 2.0, "centre_eV": -1.99, "lower_mark_eV": -4.0, "upper_mark_eV": -0.1}, "In 5p": {"electrons_per_atom": 0.8, "centre_eV": null, "lower_mark_eV": null, "upper_mark_eV": -1.4}, "Br 4p": {"electrons_per_atom": 5.5, "centre_eV": -1.94, "lower_mark_eV": -3.6, "upper_mark_eV": -0.8}}, "shares_within_0.3_eV_of_the_valence_band_top_percent": {"Br 4p": 55, "In 5s": 40, "Pb 6s": 2, "In 5p": 1, "Pb 6p": 1, "the rest": 1}, "shares_within_0.3_eV_of_the_conduction_band_bottom_percent": {"Pb 6p": 30, "In 5p": 21, "Br 4p": 15, "the rest": 34}, "shares_of_the_highest_filled_state_percent": {"Br 4p": 53, "In 5s": 42, "Pb 6s": 2, "In 5p": 1, "the rest": 1}, "shares_of_the_lowest_empty_state_percent": {"In 5p": 33, "Pb 6p": 31, "Br 4p": 10, "the rest": 26}}, "ground_state": {"method": "r²SCAN+rVV10", "program": "our DFT code", "energy_above_hull_meV_per_atom": 86, "magnetic_order": "none"}, "notes_on_the_results": {"notes": ["Part of Pb 6p lies far down, among the s bands, which pull its lower mark down to −14.3 eV, and can pull its centre too, which comes out at −4.08 eV, so neither is given as a value.", "Part of In 5p lies far down, among the s bands, which pull its lower mark down to −14.4 eV, and can pull its centre too, which comes out at −4.20 eV, so neither is given as a value."]}, "run_times": {"this_property": ["Our DFT code, r²SCAN+rVV10 single point with density of states (16 atoms, 48 k-points, 384-point k-mesh for the density of states): 52 s on 16 vCPUs (Intel Xeon)."]}}